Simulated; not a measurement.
{"formula": "CPO2NF2", "space_group": "I-4", "property": "electric field gradients and quadrupole couplings", "method": {"name": "r²SCAN+rVV10", "program": "dft", "known_error": "In our tests on 74 crystals, 83 quadrupole couplings of various elements lay typically 10% from the measured ones, and within 25% four times in five, though small ones can be far off."}, "notes": ["The gradients are for atoms at rest. Vzz is the tensor's principal value of largest size. A coupling is the size of eQVzz/h, for the isotope's tabulated quadrupole moment Q (Stone, IAEA, INDC(NDS)-0833, 2021). A site's number counts its element's sites in the structure's order.", "The remaining notes are on the crystal's structure and ground state.", "In a crystal of molecules, the gap in r²SCAN+rVV10 was typically 35 to 45% narrower than by G₀W₀ in our tests."], "values": {"sites": {"C": {"Vzz_1e21_V_per_m2": -3.88, "asymmetry": 0.21}, "P": {"Vzz_1e21_V_per_m2": -7.11, "asymmetry": 0.54}, "O1": {"Vzz_1e21_V_per_m2": 5.03, "asymmetry": 0.55, "isotope": "17O", "quadrupole_coupling_size_MHz": 3.11, "highest_NQR_line_MHz": 0.888}, "O2": {"Vzz_1e21_V_per_m2": 7.31, "asymmetry": 0.13, "isotope": "17O", "quadrupole_coupling_size_MHz": 4.53, "highest_NQR_line_MHz": 1.35}, "N": {"Vzz_1e21_V_per_m2": 6.16, "asymmetry": 0.31, "Vzz_axis": "at right angles to c", "isotope": "14N", "quadrupole_coupling_size_MHz": 3.04, "highest_NQR_line_MHz": 2.52}, "F1": {"Vzz_1e21_V_per_m2": 17.3, "asymmetry": 0.03}, "F2": {"Vzz_1e21_V_per_m2": 17.2, "asymmetry": 0.04}}}, "structure": {"cell": {"a": 12.607, "c": 4.859}, "sites": [["C", "8g", 0.1026, 0.1394, 0.2441], ["P", "8g", 0.1643, 0.3359, 0.2692], ["O", "8g", 0.0483, 0.8896, 0.7557], ["O", "8g", 0.1752, 0.777, 0.2876], ["N", "8g", 0.086, 0.2346, 0.2384], ["F", "8g", 0.0817, 0.6074, 0.4111], ["F", "8g", 0.1181, 0.6396, 0.9455]], "relaxed_in": "r²SCAN+rVV10", "starting_structure": "a measured one from the Crystallography Open Database"}, "ground_state": {"method": "r²SCAN+rVV10", "program": "dft", "energy_above_hull_meV_per_atom": 102, "magnetic_order": "none"}, "notes_on_the_results": {"notes": ["By Löwdin's projections, N's p orbital along the axis of Vzz holds 1.25 electrons, and the two across it 1.49 each on average. These counts move charge from anions to cations, so they compare only between sites with like neighbours, and to about 0.03 electron. In our tests such counts followed large changes of a gradient, but not always those of about 10%.", "The remaining notes are on the crystal's structure and ground state.", "Its volume ends 8% smaller than in the measured structure from which it began. The calculation leaves out thermal and zero-point expansion."]}, "run_times": {"this_property": ["r²SCAN+rVV10 single point with electric field gradients (28 atoms, 160 k-points): 19 s on 16 vCPUs (AMD EPYC).", "r²SCAN+rVV10 single point (28 atoms, 160 k-points): 20 s on 16 vCPUs (AMD EPYC).", "Together these used 10 vCPU-minutes."]}}